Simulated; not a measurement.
{"formula": "Li2Pb2CuB4O10", "space_group": "C2/c", "property": "Bader charges", "method": {"name": "r²SCAN+U (U = 3 eV on Cu), with Bader's analysis of the density", "program": "our DFT code", "known_error": "In our tests on over 100 crystals, our DFT code's and VASP's mean charges of an element differed by 0.01 e in the median, and by about 0.3 e at most, in perchlorates, where our DFT code's match a calculation with all the electrons."}, "notes": ["Sites are numbered by element in the order of the structure's list, and are given only where an element's atoms differ by 0.05 e or more.", "A Bader charge is not an oxidation state: in a salt it's usually smaller, and in an alloy it also counts how the atoms share the space.", "Our own script averages the atoms' charges, and gives any maximum of the density on a bond between two like atoms of a non-metal or metalloid to those atoms.", "The values leave out spin–orbit coupling.", "The remaining notes are on the crystal's structure and ground state.", "In our tests on ten oxides and oxychlorides of divalent Cu, the gap in r²SCAN with a U missed measured ones by 0.4 eV on average, and was from 1.0 too narrow to 0.4 too wide.", "r²SCAN+U can choose the wrong magnetic order, or give one to a crystal that really has none.", "Where Cu is beyond divalent, the gap and the moments can be false: r²SCAN with a U gave both to LaCuO₃, whose films are paramagnetic metals (Wang et al., arXiv:2504.07369, 2025)."], "caution": "The crystal's structure or ground state is in some doubt; see the notes after the results.", "values": {"mean_charges_e": {"Li": 0.9, "Pb": 1.4, "Cu": 1.23, "B": 2.41, "O": -1.55}, "charges_of_unlike_sites_e": {"O1": -1.5, "O2": -1.65, "O3": -1.53, "O4": -1.54, "O5": -1.53}, "mean_basin_volumes_Å3": {"Li": 3.1, "Pb": 24.4, "Cu": 10.4, "B": 1.5, "O": 15.8}}, "structure": {"cell": {"a": 16.78, "b": 4.814, "c": 13.907, "beta": 125.23}, "sites": [["Li", "8f", 0.1843, 0.1858, 0.1334], ["Pb", "8f", 0.0324, 0.1803, 0.6395], ["Cu", "4c", 0.25, 0.25, 0], ["B", "8f", 0.1257, 0.291, 0.4794], ["B", "8f", 0.1521, 0.3145, 0.3184], ["O", "8f", 0.0829, 0.1205, 0.5175], ["O", "8f", 0.1178, 0.187, 0.3796], ["O", "8f", 0.1267, 0.1953, 0.2157], ["O", "8f", 0.1671, 0.4645, 0.0293], ["O", "8f", 0.2031, 0.4446, 0.855]], "relaxed_in": "r²SCAN+U (U = 3 eV on Cu)", "starting_structure": "a calculated one from the Materials Project"}, "ground_state": {"method": "r²SCAN+U", "program": "our DFT code", "energy_above_hull_meV_per_atom": 3, "magnetic_order": "ferromagnetic", "kind_of_order_is_decided_in_this_method": false}, "notes_on_the_results": {"notes": ["The remaining notes are on the crystal's structure and ground state.", "The magnetic order is undecided, since the lowest states are too close to rank with confidence.", "The gap depends on the order: in r²SCAN+U and on the same k-points, another state, with opposed spins and no net moment, has a gap that is 0.14 eV wider."]}, "run_times": {"this_property": ["Our DFT code, r²SCAN+U single point with Bader charges (38 atoms, 108 k-points, spin-polarised): 1.8 min on 16 vCPUs (AMD EPYC)."]}}